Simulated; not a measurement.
{"formula": "HfPdCu2", "space_group": "Pmmn", "property": "orbital make-up of the electronic states", "method": {"name": "r²SCAN, with Löwdin's projections of the states", "program": "our DFT code", "known_error": "In our tests on 61 crystals, our DFT code and VASP agreed within 0.05 eV on a centre and 1 point on a share nine times in ten, but another choice of orbitals often changes a share by 10 to 60% of itself, and typically moves a centre by 0.1 eV, or by 0.3 for an early metal's d and 0.7 for a metal's p."}, "notes": ["Our DFT code projects the states on free atoms' orbitals, made orthogonal by Löwdin's method, and our own script averages over energy, so counts and shares are approximate.", "A shell's centre is the mean energy of the middle 80% of its filled states, over all its element's atoms, and its marks are the means around their 10% and 90% points. Its count includes its share of the bonds, so a formally empty shell has one too.", "Energies are from the Fermi level, and states are counted down to −12 eV, or −17 for Hf 5d. A shell may have gaps between its marks, so its centre is a mean and needn't be a level. Weight in a distant band can pull a mark far out, and the centre too.", "Densities of states are of both spins, and are converged to about 5%, except beside narrow peaks and in dips. Those at the Fermi level are averaged over about 0.1 eV, so beside a steep edge they take in its tail.", "The rest of the states lies in shells that aren't named, such as most elements' outer s, or in no orbital, as between the atoms. Most metals' empty p shells aren't projected on, so their neighbours' counts and shares take in part of that weight.", "These states are calculated without spin–orbit coupling, which would split Hf 5d."], "structure": {"origin_choice": 2, "cell": {"a": 4.556, "b": 5.402, "c": 4.757}, "sites": [["Hf", "2a", 0.25, 0.25, 0.1481], ["Pd", "2b", 0.25, 0.75, 0.1682], ["Cu", "4e", 0.25, 0.5062, 0.648]], "relaxed_in": "r²SCAN", "starting_structure": "a calculated one, made by putting other elements into a structure from the Materials Project or the Crystallography Open Database and relaxing it with the learned potential PET-OMat"}, "values": {"filled_shells": {"Hf 5d": {"electrons_per_atom": 3.1, "centre_eV": -2.98, "lower_mark_eV": -5.6, "upper_mark_eV": -0.4}, "Pd 4d": {"electrons_per_atom": 9.2, "centre_eV": -3.93, "lower_mark_eV": -5.4, "upper_mark_eV": -2.1}, "Cu 3d": {"electrons_per_atom": 9.7, "centre_eV": -3.25, "lower_mark_eV": -4.6, "upper_mark_eV": -2.3}}, "states_at_the_fermi_level_per_eV_per_atom": 0.42, "mean_states_per_eV_per_atom_in_ranges_from_the_fermi_level": {"−1.5 to 0 eV": 0.43, "−0.3 to 0 eV": 0.48, "0 to 0.3 eV": 0.33, "0 to 1.5 eV": 0.33}, "shares_at_the_fermi_level_percent": {"Hf 5d": 43, "Cu 3d": 12, "Pd 4d": 9, "the rest": 36}, "states_at_the_fermi_level_per_eV_per_atom_of_its_element": {"Hf 5d": 0.73, "Pd 4d": 0.15, "Cu 3d": 0.099}}, "ground_state": {"method": "r²SCAN", "program": "our DFT code", "energy_above_hull_meV_per_atom": 51, "magnetic_order": "none"}, "notes_on_the_results": {"notes": ["Within 1.5 eV of the Fermi level the density of states, per eV and atom and averaged over about 0.1 eV, is highest (0.51) at +0.45 eV. Within 1.5 eV of the Fermi level it is lowest (0.19) at +1.25 eV."]}, "run_times": {"this_property": ["Our DFT code, r²SCAN single point with density of states (8 atoms, 448 k-points, 2,520-point k-mesh for the density of states): 28 s on 16 vCPUs (AMD EPYC)."]}}